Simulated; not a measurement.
{"formula": "K2FeMo2O8·2H2O", "space_group": "P-1", "property": "refractive index and optical absorption", "method": {"name": "r²SCAN+U by independent particles, moved to HSE06's gap, without excitons, local fields, phonons or spin–orbit coupling", "program": "dft", "known_error": "We have no test on magnets, and in our tests on 54 other crystals with direct gaps over 1.2 eV, it missed the refractive index measured below the gap by 3% on average."}, "notes": ["In a magnet one shift for all transitions is crude, and those within an ion's own shell, which colour many such crystals, are missing.", "The onsets share the error of HSE06's gap. In our tests on 44 magnetic insulators of 3d metals, HSE06 missed the measured gap, mostly an edge of absorption, by 0.7 eV on average, and was usually too wide.", "Coordinates of k are in the reciprocal axes of the conventional cell.", "The remaining notes are on the crystal's structure and ground state.", "In our tests on oxides, the gap in r²SCAN with a U missed measured ones by 0.5 eV on average, and was about as often too wide as too narrow.", "r²SCAN+U can choose the wrong magnetic order, or give one to a crystal that really has none."], "caution": "Some of these results are doubtful; see the notes after them.", "structure": {"cell": {"a": 5.921, "b": 6.44, "c": 7.634, "alpha": 111.48, "beta": 97.59, "gamma": 104.63}, "sites": [["K", "2i", 0.2861, 0.6798, 0.257], ["Fe", "1a", 0, 0, 0], ["Mo", "2i", 0.3561, 0.6955, 0.7625], ["O", "2i", 0.0379, -0.0088, 0.2856], ["O", "2i", 0.1326, 0.7187, 0.9009], ["O", "2i", 0.2755, 0.4054, 0.5854], ["O", "2i", 0.3605, 0.2404, 0.082], ["O", "2i", 0.3758, 0.8923, 0.6515], ["H", "2i", 0.1222, 0.024, 0.6911], ["H", "2i", 0.1391, 0.143, 0.3935]], "relaxed_in": "r²SCAN+U (U = 2.5 eV on Fe and 2.7 eV on Mo)", "starting_structure": "a calculated one from the Open Quantum Materials Database"}, "values": {"refractive_index_at_long_wavelengths": 1.83, "electronic_permittivity": 3.36, "refractive_index_at_589_nm": 1.88, "refractive_index_at_589_nm_by_polarisation": {"at 19° from c": 1.83, "at 37° from b": 1.9, "at 23° from a": 1.92}, "birefringence_at_long_wavelengths": 0.072, "birefringence_at_589_nm": 0.097, "abbe_number": 21, "onset_of_direct_absorption_at_1_per_μm_eV": 3.06, "onset_above_band_gap_eV": 0.04, "onset_of_direct_absorption_at_10_per_μm_eV": 4.54, "direct_absorption_at_589_nm_per_μm": 0, "efficiency_of_an_ideal_solar_cell_0.5_μm_thick_by_direct_absorption_percent": 2.7}, "ground_state": {"method": "r²SCAN+U", "program": "dft", "energy_above_hull_meV_per_atom": 0, "magnetic_order": "ferromagnetic", "kind_of_order_is_decided_in_this_method": false}, "notes_on_the_results": {"notes": ["Every transition is moved up by 0.49 eV, which makes the least direct gap 3.04 eV, as in HSE06. That is also its band gap, to within 0.02 eV.", "The transition across r²SCAN+U's least direct gap, at the zone-boundary point k = (0.5, −0.5, 0), is forbidden or nearly so: its Kane energy 2|p|²/m is under 0.01 eV. The first transition at that point whose mean Kane energy is 1 eV or more lies 2.41 eV higher.", "Some polarisation reaches 1 per μm at 3.05 eV, but from 3.52 to 4.40 eV none does, and only at 4.54 eV do they all. The first polarisation lies nearly perpendicular to the bc plane and the last at 17° from b, 77° apart. In between, the strongest absorption falls back to 0.00 per μm, at 3.66 eV.", "Up to 10 eV, the mean ε₂, smoothed by 0.1 eV, has peaks of 0.43 at 3.2 eV, 1.1 at 4.7 eV, 5.2 at 5.8 eV and 4.2 at 8.7 eV.", "Sunlight (AM1.5G) offers 1.7 mA/cm² above the band gap of 3.03 eV, of which a film 500 nm thick on a mirror, with no reflection at its front, absorbs 1.1. With only the radiative loss of a perfect absorber with that gap, a film's efficiency would be 2.7%.", "A weaker band lies below the main absorption, and the onset at 1 per μm may be either's.", "The remaining notes are on the crystal's structure and ground state.", "The magnetic order is undecided, since the lowest states are too close to rank with confidence."]}, "run_times": {"this_property": ["HSE06 single point with band energies, 2 runs (19 atoms, 36 k-points, bands at 8 k-points, spin-polarised): 67 s to 2.5 min each on 16 vCPUs (Intel Xeon).", "PBEsol+U single point, 2 runs (19 atoms, 12 k-points, spin-polarised): 15 to 16 s each on 4 vCPUs (Intel Xeon).", "PBEsol+U search for the lowest filling of the orbitals (19 atoms, 12 k-points, spin-polarised, light settings): 38 s on 4 vCPUs (Intel Xeon).", "r²SCAN+U single point with independent-particle optics (19 atoms, 192 k-points, 136 bands, k·p interpolation between the k-points, spin-polarised): 2.3 min on 16 vCPUs (Intel Xeon).", "r²SCAN+U single point with independent-particle optics (19 atoms, 192 k-points, 1 k-point for the optics, 45 empty bands, spin-polarised): 2.3 min on 16 vCPUs (Intel Xeon).", "Together these used 2.3 vCPU-hours."]}}